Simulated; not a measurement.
{"formula": "CH3KO4S", "space_group": "P2_1/c", "property": "effective masses", "method": {"name": "r²SCAN+rVV10 without spin–orbit coupling or phonons, as the bare bands' conductivity masses, averaged over each edge's carriers at 300 K", "program": "The DFT code and BoltzTraP2 26.3.1", "known_error": "We have no test on bands as narrow as its holes', whose masses depend strongly on the functional, and whose real carriers often hop as small polarons, while in our tests the electrons' masses of 12 semiconductors were 8% off HSE06's."}, "notes": ["The layers lie in the bc plane.", "A carrier's mass is the harmonic mean over directions.", "The distance to the next band is the least at one k-point, among the states within 0.1 eV of the edge.", "Coordinates of k are in the reciprocal axes of the conventional cell.", "The remaining notes are on the crystal's structure and ground state.", "The gap in r²SCAN+rVV10 is typically 20 to 30% too narrow, by our tests."], "values": {"electron_mass_mₑ": 0.92, "electron_masses_by_direction_mₑ": {"at 4° from [101]": 0.69, "along b": 0.75, "at 17° from [10−1]": 2.2}, "electron_mass_within_layers_mₑ": 0.96, "electron_density_of_states_mass_mₑ": 1.5, "effective_density_of_conduction_states_at_300_K_per_cm3": 4.5e+19, "conduction_bottom_at": "near k = (0.34, 0, 0.16)", "distance_to_the_next_conduction_band_eV": 0.5, "hole_mass_mₑ": 9.1, "hole_masses_by_direction_mₑ": {"at 6° from c": 5.2, "along b": 9.6, "at 6° from the normal to the bc plane": 29}, "hole_mass_within_layers_mₑ": 6.8, "hole_density_of_states_mass_mₑ": 12, "effective_density_of_valence_states_at_300_K_per_cm3": 1e+21, "valence_top_at": "near k = (0.5, 0.43, 0)", "distance_to_the_next_valence_band_eV": 0.0}, "structure": {"cell": {"a": 9.024, "b": 6.864, "c": 7.281, "beta": 92.8}, "sites": [["K", "4e", 0.1349, 0.0899, 0.1657], ["H", "4e", 0.4233, 0.5466, 0.3843], ["H", "4e", 0.4738, 0.1131, 0.3108], ["H", "4e", 0.5009, 0.2148, 0.6306], ["C", "4e", 0.4504, 0.6644, 0.2911], ["O", "4e", 0.0795, 0.6939, 0.0519], ["O", "4e", 0.1579, 0.0315, 0.7966], ["O", "4e", 0.2722, 0.0518, 0.5049], ["O", "4e", 0.3165, 0.7379, 0.2001], ["S", "4e", 0.1982, 0.5744, 0.1325]], "relaxed_in": "r²SCAN+rVV10", "starting_structure": "a measured one from the Crystallography Open Database"}, "ground_state": {"method": "r²SCAN+rVV10", "program": "dft", "energy_above_hull_meV_per_atom": 143, "magnetic_order": "none"}, "run_times": {"this_property": ["r²SCAN+rVV10 single point with band energies, 6 runs (40 atoms, 24 k-points): from 8 s (bands at 2 k-points) to 43 s (bands at 320 k-points) on 16 vCPUs (AMD EPYC), summing to 2.7 min.", "BoltzTraP2, band interpolation and Boltzmann transport (40 atoms, 9 bands, 518 irreducible k-points): 5 s on 4 vCPUs (AMD EPYC).", "Together these used 44 vCPU-minutes."]}}